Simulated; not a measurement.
{"formula": "AgGaS2", "space_group": "I-42d", "property": "point defect", "of": {"defect": "interstitial S"}, "method": {"name": "r²SCAN supercell at one k-point, searched from several starting structures in PBEsol, corrected for its size, and set against HSE06's band edges", "program": "VASP 6.6.1, with our DFT code for the band edges and the permittivity, and pydefect 0.10.1 for the correction", "known_error": "This sort of defect wasn't checked systematically, but donors' levels deeper than 0.1 eV were 0.4 eV from measured ones on average, and anion vacancies' 0.6 eV; formation energies were 0.5 eV off for Schottky and Frenkel pairs, nearly all in halides, and a like calculation of neutral oxygen vacancies was 0.8 eV off."}, "notes": ["Charges from +2 to −2 were calculated, in a supercell of 48 atoms whose images lie 10.5 Å apart. There, at one mean-value k-point, away from Γ, VASP relaxed 16 defect structures with PBEsol, and then, with r²SCAN, the best at each charge that the defect held. A relaxation stops, often at its first step in the second functional, once it is predicted to gain under 4 meV more in the first or 8 meV in the second, and that gain is counted. One that runs out of steps may have up to 50 meV left. The size correction (after Kumagai and Oba) uses a static permittivity of 9.0 to 9.1 by axis.", "Each charge's spin was chosen in PBEsol, at a k-point that splits degenerate levels, so a higher one may be the true one. Only its likeliest places were calculated, so a lower one may have been missed. Only the nearest neighbours are listed, so longer bonds may be left out.", "The remaining notes are on the crystal's structure and ground state.", "r²SCAN puts Cu's and Ag's filled d levels too high, so such a compound's gap is typically 0.6 to 1.1 eV too narrow, and can close."], "caution": "Some of these results are doubtful; see the notes after them.", "values": {"host_band_gap_eV": 2.25, "stable_charges": [1, 0], "transition_levels": [{"charges": "+1/0", "above_valence_band_eV": 0.59, "below_conduction_band_eV": 1.66}], "formation_energy_with_fermi_level_at_valence_band_top_eV": {"+2": 1.11, "+1": 1.06, "0": 1.65, "-1": 4.33, "-2": 6.27}, "formation_energy_with_fermi_level_in_mid_gap_eV": 1.65, "growth_for_these_energies": {"favours_the_defect": "most", "chemical_potentials_from_elements_at_0_K_eV": {"S": 0.0}, "in_equilibrium_with": ["elemental S"]}, "opposite_growth": {"chemical_potentials_from_elements_at_0_K_eV": {"S": -0.98}, "in_equilibrium_with": ["elemental Ag", "solid GaS from the Materials Project"], "adds_to_formation_energy_eV": 0.98}, "unpaired_electrons": {"+1": 1, "0": 0}, "capture_of_a_carrier": {"charge_before": 1, "captures": "electron", "zero_phonon_line_eV": 1.66, "relaxation_energy_eV": 0.2, "mean_phonon_energy_meV": 38, "huang_rhys_factor": null, "classical_barrier_to_nonradiative_capture_eV": 2.6, "emission_peak_if_radiative_eV": 1.46, "emission_width_at_300_K_eV": 0.26}}, "structure": {"cell": {"a": 5.756, "c": 10.391}, "sites": [["Ag", "4a", 0, 0, 0], ["Ga", "4b", 0, 0, 0.5], ["S", "8d", 0.2893, 0.25, 0.125]], "relaxed_in": "r²SCAN", "starting_structure": "a measured one from the Crystallography Open Database"}, "ground_state": {"method": "r²SCAN", "program": "our DFT code", "energy_above_hull_meV_per_atom": 0, "magnetic_order": "none"}, "notes_on_the_results": {"notes": ["Aligned by the mean electrostatic potential, HSE06's valence-band top lies 0.49 eV below r²SCAN's, and its conduction-band bottom 0.22 eV above r²SCAN's, whose gap is 1.54 eV with the supercell's settings. Unless it is said below, a deep level stays put while those edges move, so its depth changes by that edge's shift.", "No negative state was found to be stable in the gap (though the crossing (0/−2) lies only 0.06 eV inside the conduction band).", "At a charge of 0, it has 1 S at 2.05 Å and 1 Ga at 2.22 Å, and one S atom has moved 0.9 Å away from it. At a charge of +1, with one unpaired electron and 54% of the atoms' spin on two S and one Ag, it has 1 S at 2.02 Å and 1 Ga at 2.32 Å, and one S atom has moved 1.1 Å away from it.", "At a charge of +2 it or the atoms near it can rearrange, but the best such structure that was found misses being stable by 0.05 eV where it comes nearest: it has 1 S at 1.95 Å, and 2 Ag atoms have moved 0.7 Å away from it.", "At a charge of +1 the defect can capture an electron from the conduction-band bottom, which frees 1.66 eV. The atoms then move, by 8.8 amu^½ Å in mass-weighted distance, and give 0.20 eV to phonons, so the emission peaks at 1.46 eV. Of that relaxation, 0.09 eV is the correction for the cell's size, mostly for the ions' polarisation beyond it. The motion and its forces are only those within the cell. By the forces that set off that motion, the phonons' mean energy is 38 meV, and so the Huang–Rhys factor is 5.3. That makes the band 0.21 eV wide at half its height in the cold, and 0.26 eV at 300 K. The two states' parabolas cross 2.6 eV up, which is the classical barrier to capture without light. Any error in HSE06's gap passes into these energies. Stiff modes rule the phonons' mean energy, and far softer ones the atoms' motion, so that Huang–Rhys factor can't be trusted. In our tests in GaN, this method's emission peaks were 0.15 to 0.9 eV too low."]}, "run_times": {"this_property": ["Our DFT code, r²SCAN single point (8 atoms, 75 k-points): 6 s on 4 vCPUs (AMD EPYC).", "Our DFT code, HSE06 single point with band energies (8 atoms, 75 k-points, bands at 1 k-point): 32 s on 16 vCPUs (AMD EPYC).", "Our DFT code, r²SCAN single point with band energies (8 atoms, 5×5×5 k-mesh, bands at 4 k-points): 8 s on 4 vCPUs (AMD EPYC).", "Our DFT code, r²SCAN DFPT Γ-point phonons, permittivity and Born charges with their ground state (8 atoms, 5×5×5 k-mesh, further k-points of its own for the field's response): 34 s on 16 vCPUs (AMD EPYC).", "pydefect, finite-size charge corrections, 22 runs: 2 to 4 s each on 4 vCPUs (AMD EPYC), summing to 47 s.", "Its runs, timed or not, include those on the perfect crystal, and any on an element, but not those behind its hull of competing phases."]}}